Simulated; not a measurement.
{"series": "Ions by the loss of X from MoX (X doubly bound), in the gas", "what_changes": "the ligand X", "about": "These values are gathered from the members' own records, and the series may have further members that aren't given here. A pair of members is compared in the methods that have both. The methods disagree on it if two put it in opposite orders, each by more than any stated margin, and it's otherwise too close to tell if one is within that margin. Signs are counted likewise. A percentage is null where the mean size is within the margin. Agreement between methods doesn't show that they're right.", "quantities": [{"quantity": "the threshold at 0 K of dissociative attachment, with the electron on what is lost, in eV", "methods_and_checks": ["A threshold is the least energy that an electron has to bring for the parts at rest, with no barrier or resonance calculated, and a negative one means that the step gives out energy. Single points in PySCF, in a triple-zeta basis with diffuse functions (quadruple zeta for CCSD(T)), on ωB97X-D3(BJ) structures, with a shared spin–orbit shift and, unless the value is vertical, zero-point energy. A member may never have been made. Each ion has the lowest form that any start reached. Other isomers weren't searched for, and may lie lower. Thresholds of attachment aren't checked against measurements."], "members": [{"member": "e⁻ + MoO → Mo + O⁻ (X = O)", "ωB97M-V": 3.7, "PBE0-D3(BJ)": 3.68, "r²SCAN-D4": 3.85, "B2GP-PLYP-D3(BJ)": 4.08, "CCSD(T)": 3.94}, {"member": "e⁻ + MoS → Mo + S⁻ (X = S)", "ωB97M-V": 1.52, "PBE0-D3(BJ)": 1.61, "r²SCAN-D4": 1.7, "B2GP-PLYP-D3(BJ)": 1.76, "CCSD(T)": 1.7}, {"member": "e⁻ + Mo(NtBu) → Mo + NtBu⁻ (X = NtBu, tert-butylimido)", "note": "The methods disagree on the spin of Mo(NtBu): the quintet is lower in PBE0-D3(BJ) and r²SCAN-D4, by up to 0.35 eV. The relaxed Mo(NtBu) is taken as the triplet in every method. ωB97M-V is 0.37 eV from CCSD(T) for this value, so the main value is unsure. Its own record has more doubts.", "ωB97M-V": 3.05, "PBE0-D3(BJ)": 2.77, "r²SCAN-D4": 2.58, "B2GP-PLYP-D3(BJ)": 3.49, "CCSD(T)": 3.43}], "agreement": {"margin": 0.05, "all methods": {"on_each_member's_sign": {"agree": 3, "disagree": 0}, "on_each_pair's_order": {"agree": 3, "disagree": 0}}, "PBE0-D3(BJ) against ωB97M-V": {"on_each_member's_sign": {"agree": 3, "disagree": 0}, "on_each_pair's_order": {"agree": 3, "disagree": 0}, "mean_difference": -0.07, "mean_absolute_difference_as_percent_of_the_mean_size": 4.7, "mean_absolute_difference_in_changes_between_members_as_percent_of_their_mean_size": 17.0}, "r²SCAN-D4 against ωB97M-V": {"on_each_member's_sign": {"agree": 3, "disagree": 0}, "on_each_pair's_order": {"agree": 3, "disagree": 0}, "mean_difference": -0.0467, "mean_absolute_difference_as_percent_of_the_mean_size": 9.7, "mean_absolute_difference_in_changes_between_members_as_percent_of_their_mean_size": 29.8}, "B2GP-PLYP-D3(BJ) against ωB97M-V": {"on_each_member's_sign": {"agree": 3, "disagree": 0}, "on_each_pair's_order": {"agree": 3, "disagree": 0}, "mean_difference": 0.353, "mean_absolute_difference_as_percent_of_the_mean_size": 12.8, "mean_absolute_difference_in_changes_between_members_as_percent_of_their_mean_size": 9.2}, "CCSD(T) against ωB97M-V": {"on_each_member's_sign": {"agree": 3, "disagree": 0}, "on_each_pair's_order": {"agree": 3, "disagree": 0}, "mean_difference": 0.267, "mean_absolute_difference_as_percent_of_the_mean_size": 9.7, "mean_absolute_difference_in_changes_between_members_as_percent_of_their_mean_size": 9.2}}}, {"quantity": "the threshold at 0 K of dissociative ionisation, in eV", "methods_and_checks": ["A threshold is the least energy that an electron has to bring for the parts at rest, with no barrier or resonance calculated, and a negative one means that the step gives out energy. Single points in PySCF, in a triple-zeta basis with diffuse functions (quadruple zeta for CCSD(T)), on ωB97X-D3(BJ) structures, with a shared spin–orbit shift and, unless the value is vertical, zero-point energy. A member may never have been made. Each ion has the lowest form that any start reached. Other isomers weren't searched for, and may lie lower. The check that follows covers only the members that are marked as within it. On 16 measured thresholds of dissociative ionisation (of halomethanes, three hydrides and three carbonyls), ωB97M-V is off by a mean of 0.25 eV (2.1%), which passes the limit of 3% that was set beforehand, as do its trends."], "members": [{"member": "e⁻ + MoO → Mo⁺ + O + 2 e⁻ (X = O)", "note": "CCSD(T) is unsure, since its triples move it by 0.78 eV for this value.", "ωB97M-V": 12.08, "PBE0-D3(BJ)": 12.24, "r²SCAN-D4": 12.81, "B2GP-PLYP-D3(BJ)": 12.43, "CCSD(T)": 12.42}, {"member": "e⁻ + MoS → Mo⁺ + S + 2 e⁻ (X = S)", "note": "CCSD(T) is unsure, since its triples move it by 0.64 eV for this value.", "ωB97M-V": 10.56, "PBE0-D3(BJ)": 10.87, "r²SCAN-D4": 11.3, "B2GP-PLYP-D3(BJ)": 10.74, "CCSD(T)": 10.81}, {"member": "e⁻ + Mo(NtBu) → Mo⁺ + NtBu + 2 e⁻ (X = NtBu, tert-butylimido)", "note": "The methods disagree on the spin of Mo(NtBu): the quintet is lower in PBE0-D3(BJ) and r²SCAN-D4, by up to 0.35 eV. The relaxed Mo(NtBu) is taken as the triplet in every method. ωB97M-V is 0.59 eV from CCSD(T) for this value, so the main value is unsure. Its own record has more doubts.", "ωB97M-V": 10.25, "PBE0-D3(BJ)": 10.16, "r²SCAN-D4": 10.34, "B2GP-PLYP-D3(BJ)": 10.7, "CCSD(T)": 10.84}], "agreement": {"margin": 0.05, "all methods": {"on_each_member's_sign": {"agree": 3, "disagree": 0}, "on_each_pair's_order": {"agree": 2, "disagree": 0, "too_close_to_tell": 1}}, "PBE0-D3(BJ) against ωB97M-V": {"on_each_member's_sign": {"agree": 3, "disagree": 0}, "on_each_pair's_order": {"agree": 3, "disagree": 0}, "mean_difference": 0.127, "mean_absolute_difference_as_percent_of_the_mean_size": 1.7, "mean_absolute_difference_in_changes_between_members_as_percent_of_their_mean_size": 21.9}, "r²SCAN-D4 against ωB97M-V": {"on_each_member's_sign": {"agree": 3, "disagree": 0}, "on_each_pair's_order": {"agree": 3, "disagree": 0}, "mean_difference": 0.52, "mean_absolute_difference_as_percent_of_the_mean_size": 4.7, "mean_absolute_difference_in_changes_between_members_as_percent_of_their_mean_size": 35.5}, "B2GP-PLYP-D3(BJ) against ωB97M-V": {"on_each_member's_sign": {"agree": 3, "disagree": 0}, "on_each_pair's_order": {"agree": 2, "disagree": 0, "too_close_to_tell": 1}, "mean_difference": 0.327, "mean_absolute_difference_as_percent_of_the_mean_size": 3.0, "mean_absolute_difference_in_changes_between_members_as_percent_of_their_mean_size": 14.8}, "CCSD(T) against ωB97M-V": {"on_each_member's_sign": {"agree": 3, "disagree": 0}, "on_each_pair's_order": {"agree": 2, "disagree": 0, "too_close_to_tell": 1}, "mean_difference": 0.393, "mean_absolute_difference_as_percent_of_the_mean_size": 3.6, "mean_absolute_difference_in_changes_between_members_as_percent_of_their_mean_size": 18.6}}}, {"quantity": "the threshold at 0 K of dissociative attachment, with the electron on what remains, in eV", "methods_and_checks": ["A threshold is the least energy that an electron has to bring for the parts at rest, with no barrier or resonance calculated, and a negative one means that the step gives out energy. Single points in PySCF, in a triple-zeta basis with diffuse functions (quadruple zeta for CCSD(T)), on ωB97X-D3(BJ) structures, with a shared spin–orbit shift and, unless the value is vertical, zero-point energy. A member may never have been made. Each ion has the lowest form that any start reached. Other isomers weren't searched for, and may lie lower. Thresholds of attachment aren't checked against measurements."], "members": [{"member": "e⁻ + MoO → Mo⁻ + O (X = O)", "ωB97M-V": 4.55, "PBE0-D3(BJ)": 4.7, "r²SCAN-D4": 5.01, "B2GP-PLYP-D3(BJ)": 4.89, "CCSD(T)": 4.63}, {"member": "e⁻ + MoS → Mo⁻ + S (X = S)", "ωB97M-V": 3.03, "PBE0-D3(BJ)": 3.33, "r²SCAN-D4": 3.5, "B2GP-PLYP-D3(BJ)": 3.2, "CCSD(T)": 3.03}, {"member": "e⁻ + Mo(NtBu) → Mo⁻ + NtBu (X = NtBu, tert-butylimido)", "note": "The methods disagree on the spin of Mo(NtBu): the quintet is lower in PBE0-D3(BJ) and r²SCAN-D4, by up to 0.35 eV. The relaxed Mo(NtBu) is taken as the triplet in every method. CCSD(T) is unsure, since its triples move it by 0.70 eV for this value. Its own record has more doubts.", "ωB97M-V": 2.72, "PBE0-D3(BJ)": 2.62, "r²SCAN-D4": 2.54, "B2GP-PLYP-D3(BJ)": 3.16, "CCSD(T)": 3.05}], "agreement": {"margin": 0.05, "all methods": {"on_each_member's_sign": {"agree": 3, "disagree": 0}, "on_each_pair's_order": {"agree": 2, "disagree": 0, "too_close_to_tell": 1}}, "PBE0-D3(BJ) against ωB97M-V": {"on_each_member's_sign": {"agree": 3, "disagree": 0}, "on_each_pair's_order": {"agree": 3, "disagree": 0}, "mean_difference": 0.117, "mean_absolute_difference_as_percent_of_the_mean_size": 5.3, "mean_absolute_difference_in_changes_between_members_as_percent_of_their_mean_size": 21.9}, "r²SCAN-D4 against ωB97M-V": {"on_each_member's_sign": {"agree": 3, "disagree": 0}, "on_each_pair's_order": {"agree": 3, "disagree": 0}, "mean_difference": 0.25, "mean_absolute_difference_as_percent_of_the_mean_size": 10.8, "mean_absolute_difference_in_changes_between_members_as_percent_of_their_mean_size": 35.5}, "B2GP-PLYP-D3(BJ) against ωB97M-V": {"on_each_member's_sign": {"agree": 3, "disagree": 0}, "on_each_pair's_order": {"agree": 2, "disagree": 0, "too_close_to_tell": 1}, "mean_difference": 0.317, "mean_absolute_difference_as_percent_of_the_mean_size": 9.2, "mean_absolute_difference_in_changes_between_members_as_percent_of_their_mean_size": 14.8}, "CCSD(T) against ωB97M-V": {"on_each_member's_sign": {"agree": 3, "disagree": 0}, "on_each_pair's_order": {"agree": 2, "disagree": 0, "too_close_to_tell": 1}, "mean_difference": 0.137, "mean_absolute_difference_as_percent_of_the_mean_size": 4.0, "mean_absolute_difference_in_changes_between_members_as_percent_of_their_mean_size": 18.0}}}]}